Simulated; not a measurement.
{"formula": "K2Na4Be2O5", "space_group": "P4_2/mnm", "property": "spin–orbit splittings at the band edges", "method": {"name": "r²SCAN with spin–orbit coupling", "program": "dft", "known_error": "In our tests on 11 semiconductors with no atom heavier than tellurium, r²SCAN's split-off energies were typically 5% under the measured ones (in Carrier and Wei, arXiv:cond-mat/0403409), while its gaps are usually too narrow, and its spin splittings have had only one test against measurement (Sakano et al., arXiv:1205.3005)."}, "notes": ["The bands, and so the gap, were made self-consistent with spin–orbit coupling, with no atom moved.", "The crystal has an inversion, which with time reversal keeps every level twofold, so no band's spins are split.", "Coordinates of k are in the reciprocal axes of the conventional cell.", "The remaining notes are on the crystal's structure and ground state.", "The gap in r²SCAN is typically 20 to 30% too narrow, by our tests."], "values": {"r²SCAN_gap_without_the_coupling_eV": 3.17, "r²SCAN_gap_with_the_coupling_eV": 3.17, "valence_top_at": "near k = (0.25, 0.21, 0)", "conduction_bottom_at": "Γ", "valence_spin_splitting_meV": 0, "valence_spin_splitting_coefficient_α_eV_Å": 0, "conduction_spin_splitting_meV": 0, "conduction_spin_splitting_coefficient_α_eV_Å": 0}, "structure": {"cell": {"a": 5.923, "c": 9.948}, "sites": [["K", "4f", 0.32, 0.32, 0], ["Na", "4d", 0, 0.5, 0.25], ["Na", "4e", 0, 0, 0.2256], ["Be", "4g", 0.1873, 0.8127, 0], ["O", "2a", 0, 0, 0], ["O", "8j", 0.2257, 0.2257, 0.3619]], "relaxed_in": "r²SCAN", "starting_structure": "a calculated one from the Materials Project"}, "ground_state": {"method": "r²SCAN", "program": "dft", "energy_above_hull_meV_per_atom": 0, "magnetic_order": "none"}, "notes_on_the_results": {"notes": ["Without the coupling, neither edge is a threefold level that lies clear of the other bands, so no split-off energy is given."]}, "run_times": {"this_property": ["r²SCAN+SOC single point with band energies (26 atoms, 36 k-points, with a search for the band edges over many further k-points): 17 s on 16 vCPUs (AMD EPYC)."]}}